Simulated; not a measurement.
{"formula": "Ca3BCNBr2", "space_group": "Pnma", "property": "Bader charges", "method": {"name": "r²SCAN, with Bader's analysis of the density", "program": "our DFT code", "known_error": "In our tests on over 100 crystals, our DFT code's and VASP's mean charges of an element differed by 0.01 e in the median, and by about 0.3 e at most, in perchlorates, where our DFT code's match a calculation with all the electrons."}, "notes": ["A Bader charge is not an oxidation state: in a salt it's usually smaller, and in an alloy it also counts how the atoms share the space.", "Our own script averages the atoms' charges, and gives any maximum of the density on a bond between two like atoms of a non-metal or metalloid to those atoms.", "The remaining notes are on the crystal's structure and ground state.", "The gap in r²SCAN is typically 20 to 30% too narrow, by our tests."], "structure": {"cell": {"a": 14.505, "b": 3.899, "c": 11.354}, "sites": [["Ca", "4c", 0.1039, 0.25, 0.1452], ["Ca", "4c", 0.3062, 0.25, 0.2961], ["Ca", "4c", 0.3564, 0.25, 0.9302], ["B", "4c", 0.2578, 0.25, 0.5963], ["C", "4c", 0.2951, 0.25, 0.715], ["N", "4c", 0.2287, 0.25, 0.4828], ["Br", "4c", 0.0606, 0.25, 0.8952], ["Br", "4c", 0.4884, 0.25, 0.1377]], "relaxed_in": "r²SCAN", "starting_structure": "a calculated one from the Materials Project"}, "values": {"mean_charges_e": {"Ca": 1.51, "B": 1.86, "C": -2.57, "N": -2.18, "Br": -0.82}, "mean_basin_volumes_Å3": {"Ca": 13.5, "B": 5.2, "C": 25.0, "N": 22.1, "Br": 33.8}}, "ground_state": {"method": "r²SCAN", "program": "our DFT code", "energy_above_hull_meV_per_atom": 0, "magnetic_order": "none"}, "run_times": {"this_property": ["Our DFT code, r²SCAN single point with Bader charges (32 atoms, 72 k-points): 28 s on 16 vCPUs (Intel Xeon)."]}}